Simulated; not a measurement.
{"formula": "BaPdInSi2", "space_group": "I4mm", "property": "electric field gradients and quadrupole couplings", "method": {"name": "r²SCAN", "program": "dft", "known_error": "In our tests on 74 crystals, 83 quadrupole couplings of various elements lay typically 10% from the measured ones, and within 25% four times in five, though small ones can be far off."}, "notes": ["The gradients are for atoms at rest. Vzz is the tensor's principal value of largest size. A coupling is the size of eQVzz/h, for the isotope's tabulated quadrupole moment Q (Stone, IAEA, INDC(NDS)-0833, 2021).", "Spin–orbit coupling is left out, which can move the gradients at and beside In. In our tests it moved some heavy elements' by next to nothing, and Bi's in Bi₂Se₃ by over half."], "caution": "Some of these results are doubtful; see the notes after them.", "structure": {"cell": {"a": 4.579, "c": 10.737}, "sites": [["Ba", "2a", 0, 0, 0], ["Pd", "2a", 0, 0, 0.3446], ["In", "2a", 0, 0, 0.6068], ["Si", "4b", 0, 0.5, 0.2574]], "relaxed_in": "r²SCAN", "starting_structure": "a calculated one from the Open Quantum Materials Database"}, "values": {"sites": {"Ba": {"Vzz_1e21_V_per_m2": 1.28, "asymmetry": 0.0, "isotope": "137Ba", "quadrupole_coupling_size_MHz": 7.29, "highest_NQR_line_MHz": 3.64}, "Pd": {"Vzz_1e21_V_per_m2": null}, "In": {"Vzz_1e21_V_per_m2": -7.44, "asymmetry": 0.0, "Vzz_axis": "along c (towards a neighbouring Pd)", "isotope": "115In", "quadrupole_coupling_size_MHz": 139, "highest_NQR_line_MHz": 23.1}, "Si": {"Vzz_1e21_V_per_m2": 4.53, "asymmetry": 0.59}}}, "ground_state": {"method": "r²SCAN", "program": "dft", "energy_above_hull_meV_per_atom": 116, "magnetic_order": "none"}, "notes_on_the_results": {"notes": ["In 10²¹ V/m², Vzz comes out as +0.47 (asymmetry 0.00) at Pd. That isn't given as a value, since it changes much with the k-points.", "By Löwdin's projections, In's p orbital along the axis of Vzz holds 0.75 electrons, and the two across it 0.63 each on average. These counts move charge from anions to cations, so they compare only between sites with like neighbours, and to about 0.03 electron. In our tests an imbalance of under 0.2 electron followed the gradient poorly.", "At Ba and Si, a coarser mesh of k-points may change the gradient by up to a quarter, or by 0.04 × 10²¹ V/m² where it is small."]}, "run_times": {"this_property": ["r²SCAN single point with electric field gradients (5 atoms, 3,888 k-points): 7 s on 16 vCPUs (AMD EPYC).", "r²SCAN single point with electric field gradients (5 atoms, 1,600 k-points): 28 s on 4 vCPUs (Intel Xeon).", "r²SCAN single point (5 atoms, 864 k-points): 26 s on 4 vCPUs (Intel Xeon).", "Together these used 5.5 vCPU-minutes."]}}